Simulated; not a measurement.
{"formula": "ScZn5", "space_group": "P6/mmm", "property": "optical response and colour of a metal", "method": {"name": "r²SCAN", "program": "dft", "known_error": "In our tests on 21 metals, its reflectance near 633 nm missed the measured one by 4 percentage points in the median, but by 19 to 28 in copper, TiN and AuAl₂, and in an earlier test by 38 in VN."}, "notes": ["The spectrum is that of independent particles, without local fields or spin–orbit coupling. The free electrons' damping isn't calculated, but taken as 0.1 eV. The transitions between bands are smeared by 0.1 eV, and their lifetimes, which would smooth peaks and dips, are left out.", "A reflectance is a flat surface's at normal incidence, and the colour is that of its mirror reflection in daylight. They and ε are means over polarisations. The film is free-standing and has that mean ε, and the sunlight is AM1.5G. The sphere is far smaller than the wavelength, and a value for a range is a mean over photon energy. The dip is the lowest clear local minimum from 390 to 750 nm, and its place is only rough.", "The lowest plasmon is taken as the first energy at which ε₁ rises through zero with an ε₂ under 2, or under 5 if that zero is sharp. The strongest peak of energy loss can lie far higher. Over 8 eV ε₁ often grazes zero, so the plasmon can be many eV wide, and another zero could have counted. Its energy hasn't been tested against measurement."], "caution": "The crystal's structure or ground state is in some doubt; see the notes after the results.", "structure": {"cell": {"a": 5.127, "c": 4.113}, "sites": [["Sc", "1a", 0, 0, 0], ["Zn", "2c", "1/3", "2/3", 0], ["Zn", "3g", 0.5, 0, 0.5]], "relaxed_in": "r²SCAN", "starting_structure": "a calculated one from the Open Quantum Materials Database"}, "values": {"unscreened_plasma_energy_of_free_electrons_eV": 5.29, "least_unscreened_plasma_energy_over_polarisations_eV": 5.05, "polarisation_of_plasmon_and_onset": "along c", "lowest_plasmon_eV": 12.89, "interband_onset_eV": null, "reflectance_percent": {"450 nm": 50, "550 nm": 52, "633 nm": 51, "650 nm": 51}, "permittivity_at_633_nm": {"ε1": 3.4, "ε2": 20}, "dip_in_reflectance": {"wavelength_nm": 440, "reflectance_percent": 49}, "interband_ε2": {"0.5 eV": 26, "0.75 eV": 19, "1 eV": 20, "1.25 eV": 22, "1.5 eV": 23, "2 eV": 19, "3 eV": 19, "5 eV": 6.5}, "colour_CIELAB": {"L*": 77, "a*": 0, "b*": 2, "C*": 2}, "sunlight_absorbed_by_an_opaque_piece_percent": 43, "daylight_through_a_10_nm_film_percent": 23, "width_of_hyperbolic_range_eV": 0.0, "absorption_of_a_small_sphere_in_water_um2_per_um3": {"400 to 700 nm": 12, "700 to 1350 nm": 6.2}, "mean_interband_ε2_from_800_to_2500_nm": 21}, "ground_state": {"method": "r²SCAN", "program": "dft", "energy_above_hull_meV_per_atom": 24, "magnetic_order": "none"}, "notes_on_the_results": {"notes": ["The free electrons' plasma energy is 5.29 eV (5.0 across c and 5.8 along c). The plasmon is given for light polarised along c, where the crystal conducts best. That polarisation's ε₁ first rises through zero at 1.12 eV, but with an ε₂ of 23 that is too damped to count as a plasmon. The lowest zero that is sharp, or has little loss, is the plasmon at 12.89 eV.", "Up to 8 eV, the mean ε₂ of the transitions between bands has a local peak of 24 at 3.5 eV. For light polarised along c, the ε₂ of the transitions between bands is already over 1 at 0.3 eV, the lowest energy that is looked at, so no onset is given. A clear window, in which it stays under 1 just above the plasmon, is looked for only where the plasmon lies under 5 eV.", "At 633 nm, by axis, ε is 6.1 + 18i across c and −2.0 + 22i along c. Depending on the polarisation, it reflects 48% across c and 57% along c, a contrast of 9 points.", "The absorption of a small sphere of it in water has no strong, clear peak between 0.5 and 5 eV, but rises to 46 μm² per μm³ by 5 eV. The sphere's plasmon needs ε₁ near −3.5 and a small ε₂.", "From 1.60 eV to 2.39 eV, ε₁ is negative for one polarisation and positive for another, and that is the widest of several such stretches. But to count as hyperbolic it has to be larger in size than ε₂ in both, and no such range is 0.05 eV wide. Within that stretch it comes nearest at 1.76 eV, where ε is 3.5 + 18i across c and −3.6 + 26i along c.", "The remaining notes are on the crystal's structure and ground state.", "The crystal's relaxation began in space group P-62m with 6 atoms in the primitive cell, and ended within 0.03 Å of the higher symmetry of space group P6/mmm.", "Another structure of this formula, one built by analogy with a form of LuZn₅, in space group P6_3/mmc, lies 6 meV per atom below the crystal."]}, "run_times": {"this_property": ["r²SCAN single point with independent-particle optics (6 atoms, 891 k-points, 71 bands, k·p interpolation between the k-points): 75 s on 4 vCPUs (Intel Xeon)."]}}